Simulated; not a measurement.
{"formula": "Nb4MnRh5", "space_group": "P4/mmm", "property": "magnetic moments under pressure", "method": {"name": "r²SCAN, from cells of slightly less and more volume with the shape and atoms relaxed, at 0 K", "program": "dft", "known_error": "In our tests of r²SCAN on three strongly magnetic metals, the net moment's fall with pressure was within 12% of the measured one in two of them, but three times too small in YFe₂, and in 29 crystals whose d ln m/d ln V was 1 or more, another meta-GGA found no magnetic order in half, and typically differed by a factor of two in the rest."}, "notes": ["The remaining notes are on the crystal's structure and ground state.", "A non-collinear magnetic order, of which none was calculated, may be lower.", "r²SCAN can give a metal moments that are too large, or that the real one lacks, and can choose the wrong order."], "caution": "The crystal's structure or ground state is in some doubt; see the notes after the results.", "values": {"log_moment_slope_with_log_volume": 0.61, "hydrostatic_bulk_modulus_GPa": 217}, "structure": {"cell": {"a": 2.86, "c": 18.709}, "sites": [["Nb", "2g", 0, 0, 0.1927], ["Nb", "2g", 0, 0, 0.3975], ["Mn", "1a", 0, 0, 0], ["Rh", "1d", 0.5, 0.5, 0.5], ["Rh", "2h", 0.5, 0.5, 0.0917], ["Rh", "2h", 0.5, 0.5, 0.2951]], "relaxed_in": "r²SCAN", "starting_structure": "a calculated one from the Alexandria database"}, "ground_state": {"method": "r²SCAN", "program": "dft", "energy_above_hull_meV_per_atom": 11, "magnetic_order": "antiferromagnetic"}, "notes_on_the_results": {"notes": ["With 2% less and more volume (steps of 0.02 in ln V), and the shape and atoms relaxed, in the same magnetic order, the pressure changes by +4.54 and −4.13 GPa, which is a bulk modulus of 217 GPa. Each 1% of volume changes a by 0.37% and c by 0.25%.", "The integral of the spin density's size, which is 0.47 μB per atom, changes by −1.27% when squeezed and by +1.19% when stretched, so d ln m/d ln V is 0.61.", "The remaining notes are on the crystal's structure and ground state.", "In its magnetic order, a distortion shifts atoms by up to 0.02 Å, which is averaged out in the structure that is given."]}, "run_times": {"this_property": ["r²SCAN relaxation in a fixed cell, 7 runs (40 atoms, 144 k-points, spin-polarised): from 3.2 min to 12 min (both of those: 4 steps) on 16 vCPUs, summing to 52 min."]}}